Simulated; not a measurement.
{"formula": "CoPtO4", "space_group": "P2_1/c", "property": "magnetic ground state among collinear orders", "method": {"name": "r²SCAN+U (U = 2.3 eV on Co)", "program": "dft", "known_error": "On oxides and halides with a U in our tests, it told rightly whether a magnet has a net moment or is an antiferromagnet in 158 of 184, missed measured ordered moments by 0.3 μB on average, and gave an order to 10 of 11 that really have none. Its competing phases and elements may have used any of our builds. Put on one zero, their energies agreed within 0.13 meV per atom in nine of ten, but about one magnetic run in fifty ended in another state."}, "notes": ["The moments are spins alone, and a site's is that within a sphere whose radius is about 0.4 of its atom's shortest bond.", "A label such as O1 counts that element's sites, in the structure's order.", "The values with spin–orbit coupling rest on a further run, with no atom moved and the spins started along c. All the others leave it out."], "caution": "Some of these results are doubtful; see the notes after them.", "values": {"magnetic_order": "ferromagnetic", "kind_of_order_is_decided_in_this_method": true, "net_moment_μB_per_formula_unit": 1.0, "magnetisation_T": 0.2, "site_moments_μB": {"Co": 0.12, "Pt": 0.24, "O1": 0.15, "O2": 0.11}, "spin_polarisation_at_fermi_level_percent": -98, "whole_band_gap_of_the_insulating_spin_eV": 1.08, "with_spin_orbit": {"sizes_of_spin_moments_μB": {"Pt": 0.21, "O": 0.12}, "net_spin_moment_μB_per_formula_unit": 0.92}, "without_it_on_the_same_k_points": {"sizes_of_spin_moments_μB": {"Pt": 0.24, "O": 0.13}, "net_spin_moment_μB_per_formula_unit": 1.0}, "list_of_orders": [{"order": "parallel spins", "energy_meV_per_magnetic_atom": 0}, {"order": "no moments", "energy_meV_per_magnetic_atom": 43}, {"order": "parallel spins (1.7 μB on Co)", "energy_meV_per_magnetic_atom": 103}, {"order": "spins opposed in none of the Co–Co pairs at 3.47 Å, none at 4.35 Å and all at 5.40 Å (1.6 μB on Co and no moment on Pt)", "energy_meV_per_magnetic_atom": 108}]}, "structure": {"cell": {"a": 5.396, "b": 4.345, "c": 5.415, "beta": 112.54}, "sites": [["Co", "2a", 0, 0, 0], ["Pt", "2d", 0.5, 0, 0.5], ["O", "4e", 0.1568, 0.222, 0.3274], ["O", "4e", 0.3259, 0.7133, 0.6569]], "relaxed_in": "r²SCAN+U (U = 2.3 eV on Co)", "starting_structure": "a calculated one from the Alexandria database"}, "ground_state": {"method": "r²SCAN+U", "program": "dft", "energy_above_hull_meV_per_atom": 42}, "notes_on_the_results": {"notes": ["By their coarse meshes of k-points, the list's energies can be several meV off.", "The polarisation is averaged over about 0.1 eV, and is negative since it favours the minority spin.", "Another structure of this formula, one from Alexandria in space group Fdd2, lies 8 meV per atom below the crystal.", "This is the lowest state found from 23 collinear starts. The list's distances and energies, per Co or Pt atom, are from rougher runs with fewer k-points, on the structure relaxed from parallel spins. With the two compared states relaxed and with the full k-points, the best other state lies 25 meV per Co or Pt atom higher. The list leaves out further states, from +137 up.", "A run that starts from free atoms' orbitals, with high parallel spins, ends instead in another metallic state with moments of 1.5 μB. That lies 29 meV per atom above the lowest state that a search of the orbitals finds, with both on a starting guess that a learned potential had relaxed and DFT hadn't.", "It is a half-metal, with its gap in the majority spin.", "The crystal comes out as a metal with its U, which suits insulators: a U favours moments, and an order of charges or orbitals that would open a gap can be missed."]}}